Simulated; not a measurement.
{"formula": "Ag2NiO3", "space_group": "P-3m1", "property": "magnetocrystalline anisotropy and orbital moments", "method": {"name": "r²SCAN with spin–orbit coupling, by second variation with a local stand-in for r²SCAN's exchange–correlation kernel in the spins' response", "program": "dft", "known_error": "On 20 ferromagnetic metals in our tests, given their measured structures and orders, it had the measured easy direction for 15 and the anisotropy constant within a factor of two for 10, but another order can reverse its sign."}, "notes": ["The finest k-mesh has 4,608 points, with 50 empty bands and a smearing of 0.1 eV.", "An element's sites are numbered as they come in the structure.", "The remaining notes are on the crystal's structure and ground state.", "A non-collinear magnetic order, of which none was calculated, may be lower.", "r²SCAN+U can choose the wrong magnetic order, or give one to a crystal that really has none."], "caution": "The crystal's structure or ground state is in some doubt; see the notes after the results.", "values": {"anisotropy_constant_MJ_per_m3": null}, "structure": {"cell": {"a": 3.053, "c": 8.335}, "sites": [["Ag", "2d", "1/3", "2/3", 0.3219], ["Ni", "1a", 0, 0, 0], ["O", "1b", 0, 0, 0.5], ["O", "2d", "1/3", "2/3", 0.8746]], "relaxed_in": "r²SCAN+U (U = 2.4 eV on Ni)", "starting_structure": "a calculated one from the Open Quantum Materials Database"}, "ground_state": {"method": "r²SCAN+U", "program": "dft", "energy_above_hull_meV_per_atom": 127, "magnetic_order": "ferrimagnetic"}, "notes_on_the_results": {"notes": ["None of the figures below is given as a value, since it is an oxide or a halide that comes out as a metal, which is often false and then spoils the anisotropy.", "Spin–orbit coupling is added to the collinear state by second variation. In r²SCAN the spin moments within atomic spheres are Ag −0.28, Ni 1.22, O1 −0.57, O2 −0.10 μB. This calculation leaves out the U, so its moments and gap differ from the ground state's. The magnetic atoms are taken to be those of Ni.", "The spins come out lying in the plane at right angles to c. Along c they cost 0.266 meV per magnetic atom more, so K = −0.63 MJ/m³, to within about 0.02 from the k-points and their smearing.", "Orbital moments within atomic spheres, in second variation, with the spins along c and then along a, and positive where parallel to the atom's spin: Ag 0.041 and 0.051; Ni 0.056 and 0.056; O1 −0.012 and −0.012; O2 −0.002 and −0.003 μB.", "The remaining notes are on the crystal's structure and ground state.", "The crystal comes out as a metal with its U, which suits insulators: a U favours moments, and an order of charges or orbitals that would open a gap can be missed."]}, "run_times": {"this_property": ["r²SCAN single point with force-theorem magnetic anisotropy (6 atoms, 576 k-points, spin-polarised): 33 s on 4 vCPUs (AMD EPYC).", "r²SCAN single point with force-theorem magnetic anisotropy (6 atoms, 576 k-points, 4,608-point k-mesh for the non-self-consistent bands, spin-polarised): 38 s on 16 vCPUs (AMD EPYC).", "pymatgen, Ewald sums of magnetic dipoles: 1 s on 4 vCPUs (AMD EPYC).", "Together these used 12 vCPU-minutes."]}}